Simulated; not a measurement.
{"formula": "MgCu8Sn3", "space_group": "P3m1", "property": "Bader charges", "method": {"name": "r²SCAN, with Bader's analysis of the density", "program": "our DFT code", "known_error": "In our tests on over 100 crystals, our DFT code's and VASP's mean charges of an element differed by 0.01 e in the median, and by about 0.3 e at most, in perchlorates, where our DFT code's match a calculation with all the electrons."}, "notes": ["Sites are numbered by element in the order of the structure's list, and are given only where an element's atoms differ by 0.05 e or more.", "A Bader charge is not an oxidation state: in a salt it's usually smaller, and in an alloy it also counts how the atoms share the space.", "Our own script averages the atoms' charges, and gives any maximum of the density on a bond between two like atoms of a non-metal or metalloid to those atoms.", "Electrons between the atoms, as in an electride, count as an atom's unless the density has a maximum there.", "The values leave out spin–orbit coupling.", "The remaining notes are on the crystal's structure and ground state.", "r²SCAN puts grey tin, the reference for Sn, about 0.1 eV per atom too far below white tin, the metal (against the real difference in Mehl et al., arXiv:2010.07168). So a metal's formation energy can be about 0.1 eV too high for each Sn atom, as our fit to measured intermetallics also finds, with a wide scatter. That changes its energy above the hull only where elemental Sn is a competing phase."], "values": {"mean_charges_e": {"Mg": 1.61, "Cu": -0.24, "Sn": 0.11}, "charges_of_unlike_sites_e": {"Cu1": -0.31, "Cu2": -0.14, "Cu3": -0.21, "Cu4": -0.28, "Sn1": 0.14, "Sn2": -0.09, "Sn3": 0.27}, "mean_basin_volumes_Å3": {"Mg": 5.9, "Cu": 13.7, "Sn": 20.8}}, "structure": {"cell": {"a": 5.026, "c": 8.137}, "sites": [["Mg", "1a", 0, 0, 0], ["Cu", "1b", "1/3", "2/3", 0.0535], ["Cu", "1b", "1/3", "2/3", 0.5513], ["Cu", "3d", 0.1648, 0.8352, 0.3031], ["Cu", "3d", 0.5002, 0.4998, 0.8038], ["Sn", "1a", 0, 0, 0.6277], ["Sn", "1c", "2/3", "1/3", 0.0973], ["Sn", "1c", "2/3", "1/3", 0.4925]], "relaxed_in": "r²SCAN", "starting_structure": "a calculated one from the Alexandria database"}, "ground_state": {"method": "r²SCAN", "program": "our DFT code", "energy_above_hull_meV_per_atom": 80, "magnetic_order": "none"}, "run_times": {"this_property": ["Our DFT code, r²SCAN single point with Bader charges (12 atoms, 600 k-points): 83 s on 4 vCPUs (Intel Xeon)."]}}